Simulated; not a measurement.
{"formula": "Na2Si3O7·H2O", "space_group": "P2_1/c", "property": "Bader charges", "method": {"name": "r²SCAN, with Bader's analysis of the density", "program": "our DFT code", "known_error": "In our tests on over 100 crystals, our DFT code's and VASP's mean charges of an element differed by 0.01 e in the median, and by about 0.3 e at most, in perchlorates, where our DFT code's match a calculation with all the electrons."}, "notes": ["Sites are numbered by element in the order of the structure's list, and are given only where an element's atoms differ by 0.05 e or more.", "A Bader charge is not an oxidation state: in a salt it's usually smaller, and in an alloy it also counts how the atoms share the space.", "Our own script averages the atoms' charges, and gives any maximum of the density on a bond between two like atoms of a non-metal or metalloid to those atoms.", "The remaining notes are on the crystal's structure and ground state.", "The gap in r²SCAN is typically 20 to 30% too narrow, by our tests."], "values": {"mean_charges_e": {"Na": 0.89, "H": 0.61, "Si": 3.34, "O": -1.63}, "charges_of_unlike_sites_e": {"H1": 0.58, "H2": 0.64, "O1": -1.7, "O2": -1.27, "O3": -1.62, "O4": -1.7, "O5": -1.69, "O6": -1.65, "O7": -1.69, "O8": -1.7}, "mean_basin_volumes_Å3": {"Na": 9.1, "H": 2.3, "Si": 2.8, "O": 18.8}}, "structure": {"cell": {"a": 7.302, "b": 12.73, "c": 9.066, "beta": 119.16}, "sites": [["Na", "4e", 0.1471, 0.1684, 0.4946], ["Na", "4e", 0.2955, 0.5777, 0.9643], ["H", "4e", 0.1951, 0.0935, 0.8221], ["H", "4e", 0.1526, 0.0004, 0.6996], ["Si", "4e", 0.2211, 0.6305, 0.5635], ["Si", "4e", 0.2555, 0.1028, 0.179], ["Si", "4e", 0.3571, 0.696, 0.3103], ["O", "4e", 0.0232, 0.1565, 0.0625], ["O", "4e", 0.1138, 0.0756, 0.7044], ["O", "4e", 0.2054, 0.6172, 0.1699], ["O", "4e", 0.2599, 0.5056, 0.5814], ["O", "4e", 0.2912, 0.6805, 0.7489], ["O", "4e", 0.3217, 0.0869, 0.3701], ["O", "4e", 0.3581, 0.6878, 0.4909], ["O", "4e", 0.3959, 0.1874, 0.1392]], "relaxed_in": "r²SCAN", "starting_structure": "a measured one from the Crystallography Open Database"}, "ground_state": {"method": "r²SCAN", "program": "our DFT code", "energy_above_hull_meV_per_atom": 5, "magnetic_order": "none"}, "run_times": {"this_property": ["Our DFT code, r²SCAN single point with Bader charges (60 atoms, 60 k-points): 38 s on 16 vCPUs (AMD EPYC)."]}}